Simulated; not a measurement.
{"formula": "Ti3TaGa2N2", "space_group": "P3m1", "property": "relaxed structure and formation energy", "method": {"name": "r²SCAN", "program": "dft", "known_error": "On compounds other than oxides and halides in our tests, it missed measured formation enthalpies by 0.06 eV per atom and volumes by 1.6% on average. Its competing phases and elements may have used any of our builds. Put on one zero, their energies agreed within 0.13 meV per atom in nine of ten, but about one magnetic run in fifty ended in another state."}, "notes": ["A learned potential took the relaxation's first steps, and DFT finished it. No distortion of lower symmetry was looked for, except any that an order of spins or orbitals brings, so the crystal may be unstable against one.", "The values with spin–orbit coupling rest on a further run, with no atom moved. All the others leave it out.", "The hull is built from a list of measured and predicted phases of these elements, in the same method. Most of those were relaxed by a learned potential and then loosely by DFT, which in a few left the potential's cell as it was.", "In our tests the cohesive energies of 22 transition metals missed by 0.4 eV per atom on average, and a compound carries its elements' errors in proportion.", "The states at the Fermi level are averaged over about 0.1 eV.", "A label such as Ti1 counts that element's sites, in the structure's order.", "Our list of phases has no other structure of this formula, so none was compared."], "values": {"formation_energy_eV_per_atom": -1.18, "energy_above_hull_meV_per_atom": 59, "cohesive_energy_eV_per_atom": 5.84, "band_gap_eV": 0.0, "states_at_fermi_level_per_eV_per_atom": 0.45, "unenhanced_sommerfeld_coefficient_mJ_per_K2_per_mol_of_atoms": 1.06, "density_g_per_cm3": 7.8, "volume_Å3_per_atom": 13.1, "magnetic_order": "none", "formation_energy_with_spin_orbit_eV_per_atom": -1.18, "band_gap_with_spin_orbit_eV": 0.0, "states_at_fermi_level_with_spin_orbit_per_eV_per_atom": 0.46, "dimensions_of_bonding": 3, "is_polar": true, "nearest_neighbours_Å": {"Ti–N": 2.06, "Ta–N": 2.18, "Ti–Ga": 2.76}, "neighbours": {"Ti1": "3 N at 2.06 Å, 3 Ga at 2.77 Å, 3 Ta at 2.99 Å and 6 Ti at 3.00 Å", "Ti2 and Ti3": "3 N at 2.08 to 2.09 Å, 3 Ga at 2.76 to 2.77 Å and 9 Ti at 2.89 to 3.00 Å", "Ta": "3 N at 2.18 Å, 3 Ga at 2.81 Å, 3 Ti at 2.99 Å and 6 Ta at 3.00 Å", "Ga1": "3 Ti at 2.76 Å, 3 Ta at 2.81 Å and 6 Ga at 3.00 Å [anticuboctahedron]", "Ga2": "6 Ti at 2.77 Å and 6 Ga at 3.00 Å [anticuboctahedron]", "N1": "6 Ti (3 at 2.08 and 3 at 2.09 Å) [NTi₆ octahedron]", "N2": "3 Ti at 2.06 Å and 3 Ta at 2.18 Å [NTi₃Ta₃ octahedron, angles 87 to 93°]"}, "lowest_mixture_of_other_formulas": [{"formula": "GaTi4N3", "space_group": "P6_3/mmc", "share_of_atoms": 0.583, "formation_energy_eV_per_atom": -1.653, "structure_is_by_analogy": true}, {"formula": "Ta3Ga2", "space_group": "P4/mbm", "share_of_atoms": 0.208, "formation_energy_eV_per_atom": -0.364, "structure_is_from": "the Materials Project"}, {"formula": "Ti2GaN", "space_group": "P6_3/mmc", "share_of_atoms": 0.125, "formation_energy_eV_per_atom": -1.325, "structure_is_from": "the Materials Project"}, {"formula": "TiGa3", "space_group": "I4/mmm", "share_of_atoms": 0.083, "formation_energy_eV_per_atom": -0.397, "structure_is_from": "the Materials Project"}], "energy_above_that_mixture_meV_per_atom": 59}, "structure": {"cell": {"a": 3.001, "c": 13.434}, "sites": [["Ti", "1a", 0, 0, 0], ["Ti", "1a", 0, 0, 0.3214], ["Ti", "1b", "1/3", "2/3", 0.4934], ["Ta", "1b", "1/3", "2/3", 0.8182], ["Ga", "1a", 0, 0, 0.6533], ["Ga", "1b", "1/3", "2/3", 0.1604], ["N", "1c", "2/3", "1/3", 0.407], ["N", "1c", "2/3", "1/3", 0.9164]], "relaxed_in": "r²SCAN", "before_relaxation": {"source": "a calculated one, made by putting other elements into a structure from the Materials Project or the Crystallography Open Database and relaxing it with the learned potential PET-OMat", "space_group": "P3m1", "cell": {"a": 3.038, "c": 13.423}, "sites": [["Ti", "1a", 0, 0, 0], ["Ti", "1a", 0, 0, 0.3256], ["Ti", "1b", "1/3", "2/3", 0.4954], ["Ta", "1b", "1/3", "2/3", 0.8207], ["Ga", "1a", 0, 0, 0.6567], ["Ga", "1b", "1/3", "2/3", 0.1627], ["N", "1c", "2/3", "1/3", 0.4105], ["N", "1c", "2/3", "1/3", 0.9158]]}}, "notes_on_the_results": {"notes": ["Through its 3 N, Ti1 shares edges with 3 Ta, and corners with 6 Ti (Ti–N–Ti 93°) and 3 Ta. Through their 3 N, Ti2 and Ti3 each share edges with 3 Ti, and corners with 9 Ti (Ti–N–Ti 92 to 180°). Through its 3 N, Ta shares edges with 3 Ti, and corners with 3 Ti and 6 Ta (Ta–N–Ta 87°). That count leaves out Ga.", "The formation energy is relative to ω-Ti (lower in r²SCAN than its usual form), bcc Ta, α-Ga and N₂ molecules.", "No lower state came from starting with parallel or opposed spins."]}, "run_times": {"relaxation_and_ground_state": ["The learned potential PET-MAD, first guess at the structure, which DFT may not use (8 atoms): 11 s on 4 vCPUs (AMD EPYC).", "r²SCAN single point, 12 runs: from 6 s (8 atoms, 432 k-points, light settings) to 1.9 min (16 atoms, 288 k-points, spin-polarised, light settings) on 4 vCPUs, summing to 5.7 min.", "r²SCAN relaxation (8 atoms, 432 k-points, 5 steps): 20 s on 4 vCPUs (Intel Xeon 6975P-C).", "r²SCAN single point with band energies (8 atoms, 441 k-points, bands at 259 k-points): 17 s on 4 vCPUs (AMD EPYC 9R45).", "r²SCAN single point with density of states (8 atoms, 225 k-points, 1,800-point k-mesh for the density of states): 15 s on 4 vCPUs (AMD EPYC 9R45).", "r²SCAN+SOC single point with density of states (8 atoms, 225 k-points, 1,800-point k-mesh for the density of states): 40 s on 4 vCPUs (Intel Xeon 6975P-C).", "Together these used 30 vCPU-minutes."]}}